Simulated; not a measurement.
{"formula": "AgAlGeSe4", "space_group": "I-4", "property": "second-order optical susceptibility", "method": {"name": "r²SCAN perturbation theory to third order, for the electrons at low frequency with the ions held, on the structure from r²SCAN+rVV10", "program": "The DFT code, with our own scripts for the figures over directions", "known_error": "In our tests on 17 crystals with gaps over 1.5 eV in r²SCAN, a main entry was typically 15% from the one measured with infrared light and at worst 3 times it, in NaNO₂, and small entries were far rougher."}, "notes": ["The response has local fields but no excitons, and keeps r²SCAN's own gap, which is about 2.0 eV on its k-mesh, though a mesh can miss the band edges.", "d is half of χ⁽²⁾, in Voigt's notation with x, y and z along a, b and c. Symmetry, and Kleinman's at low frequency, gives the entries that aren't listed, and all change sign in the inverted crystal.", "A powder's d is Kurtz and Perry's root mean square over orientations, which ignores phase matching. The largest d is a size, without its sign.", "Miller's ratio is the powder's d over the cube of the mean linear susceptibility.", "The remaining notes are on the crystal's structure and ground state.", "r²SCAN+rVV10 puts Cu's and Ag's filled d levels too high, so such a compound's gap is typically 0.6 to 1.1 eV too narrow, and can close."], "values": {"powder_d_pm_per_V": 33.1, "largest_d_with_pump_and_harmonic_polarised_alike_pm_per_V": 45.2, "light_polarised_for_that_d": "at θ = 55° from z and φ = −44° from x", "d_pm_per_V": {"d14": -39.1, "d31": 1.57}, "refractive_indices_for_light_polarised": {"across c": 2.558, "along c": 2.591}, "miller_ratio_pm_per_V": 0.188}, "structure": {"cell": {"a": 5.898, "c": 10.236}, "sites": [["Ag", "2a", 0, 0, 0], ["Al", "2b", 0, 0, 0.5], ["Ge", "2c", 0, 0.5, 0.25], ["Se", "8g", 0.2313, 0.2355, 0.3632]], "relaxed_in": "r²SCAN+rVV10", "starting_structure": "a calculated one from the Alexandria database"}, "ground_state": {"method": "r²SCAN+rVV10", "program": "dft", "energy_above_hull_meV_per_atom": 3, "magnetic_order": "none"}, "run_times": {"this_property": ["r²SCAN DFPT Raman tensors and χ⁽²⁾ with their ground state (7 atoms, 4×4×4 k-mesh, 6×6×6 k-mesh for the density and further k-points of its own for the field's response): 2.2 min on 16 vCPUs (AMD EPYC)."]}}